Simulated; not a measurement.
{"formula": "KMgAs", "space_group": "P4/nmm", "property": "relaxed structure and formation energy", "method": {"name": "r²SCAN+rVV10", "program": "dft", "known_error": "On compounds with a large volume per atom in our tests, it missed measured formation enthalpies by 0.06 eV per atom and volumes by 1.7% on average. Its competing phases and elements may have used one too. Put on one zero, their energies agreed within 0.13 meV per atom in nine of ten, but about one magnetic run in fifty ended in another state."}, "notes": ["A learned potential took the relaxation's first steps, and DFT finished it. No distortion of lower symmetry was looked for, except any that an order of spins or orbitals brings, so the crystal may be unstable against one.", "The hull is built from a list of measured and predicted phases of these elements, in the same method. Most of those were relaxed by a learned potential and then loosely by DFT, which in a few left the potential's cell as it was.", "The formation energy is relative to bcc K, hcp Mg and grey As.", "The gap in r²SCAN+rVV10 is typically 20 to 30% too narrow, by our tests."], "structure": {"origin_choice": 2, "cell": {"a": 4.531, "c": 7.699}, "sites": [["K", "2c", 0.25, 0.25, 0.3595], ["Mg", "2a", 0.75, 0.25, 0], ["As", "2c", 0.25, 0.25, 0.8081]], "relaxed_in": "r²SCAN+rVV10", "before_relaxation": {"source": "a calculated one from the Materials Project", "space_group": "P4/nmm", "origin_choice": 2, "cell": {"a": 4.553, "c": 7.734}, "sites": [["K", "2c", 0.25, 0.25, 0.3572], ["Mg", "2a", 0.75, 0.25, 0], ["As", "2c", 0.25, 0.25, 0.809]]}}, "values": {"formation_energy_eV_per_atom": -0.853, "energy_above_hull_meV_per_atom": 0, "cohesive_energy_eV_per_atom": 2.79, "band_gap_eV": 1.81, "gap_is_direct": false, "least_direct_gap_eV": 1.85, "density_g_per_cm3": 2.91, "volume_Å3_per_atom": 26.34, "magnetic_order": "none", "dimensions_of_bonding": 3, "is_polar": false, "nearest_neighbours_Å": {"Mg–As": 2.7, "K–As": 3.45}, "neighbours": {"K": "5 As at 3.45 Å [KAs₅ square pyramid]", "Mg": "4 As at 2.70 Å [MgAs₄ tetrahedron, angles 107 to 114°]", "As": "4 Mg at 2.70 Å and 5 K at 3.45 Å"}, "shortest_distances_of_other_pairs_Å": {"Mg–Mg": 3.2, "K–Mg": 3.58, "K–K": 3.87}, "lowest_mixture_of_other_formulas": [{"formula": "K2Mg5As4", "space_group": "Cmcm", "share_of_atoms": 0.733, "formation_energy_eV_per_atom": -0.823, "structure_is_by_analogy": true}, {"formula": "K3As", "space_group": "P6_3/mmc", "share_of_atoms": 0.267, "formation_energy_eV_per_atom": -0.468, "structure_is_from": "the Materials Project"}], "energy_above_that_mixture_meV_per_atom": -125}, "notes_on_the_results": {"notes": ["Through its 4 As, Mg shares edges with 4 Mg, and corners with 4 Mg (Mg–As–Mg 114°). That count leaves out K.", "Learned potentials relaxed some other structures of this formula and put them higher, and DFT didn't calculate them. The nearest are in space groups P6_3/mmc and P-6m2, and are estimated to lie about 155 and 180 meV per atom higher.", "The relaxed crystal is itself among the listed phases, one from the Materials Project, and the Materials Project or the COD lists a sample in its space group.", "No moments survive from a start with parallel spins.", "The band gap is indirect, from Z to Γ. The least direct gap lies at Γ."]}, "run_times": {"relaxation_and_ground_state": ["r²SCAN+rVV10 single point, 2 runs (6 atoms): 7 s (256 k-points) and 9 s (75 k-points, spin-polarised) on 4 vCPUs (AMD EPYC).", "r²SCAN+rVV10 relaxation (6 atoms, 75 k-points, 5 steps): 8 s on 4 vCPUs (AMD EPYC).", "r²SCAN+rVV10 single point with band energies, 2 runs (6 atoms, 75 k-points): 5 s (bands at 12 k-points) and 8 s (bands at 63 k-points) on 4 vCPUs (AMD EPYC).", "Together these used 2.5 vCPU-minutes."]}}